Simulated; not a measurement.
{"formula": "PaIrSn", "space_group": "F-43m", "property": "relaxed structure and formation energy", "method": {"name": "r²SCAN", "program": "dft", "known_error": "On compounds of Pa to Cm in our tests, with or without rVV10, it missed over 50 measured formation enthalpies by 0.07 to 0.08 eV per atom and 147 volumes by 2.2% on average. Its competing phases and elements may have used any of our builds. Put on one zero, their energies agreed within 0.13 meV per atom in nine of ten, but about one magnetic run in fifty ended in another state."}, "notes": ["A learned potential took the relaxation's first steps, and DFT finished it. No distortion of lower symmetry was looked for, except any that an order of spins or orbitals brings, so the crystal may be unstable against one.", "The values with spin–orbit coupling rest on a further run, with no atom moved. All the others leave it out. With Pa to Cm we haven't tested the coupling's effect on the formation energy against measurement, and it can differ much between functionals and between programs.", "The hull is built from a list of measured and predicted phases of these elements, in the same method. Most of those were relaxed by a learned potential and then loosely by DFT, which in a few left the potential's cell as it was.", "In our tests the cohesive energies of 22 transition metals missed by 0.4 eV per atom on average, and a compound carries its elements' errors in proportion.", "In our tests the cohesive energies of Th to Cm missed by up to 1 eV per atom.", "Few compounds of Pa have been made, so a missing competing phase is likelier than usual.", "Protactinium has no stable isotope, so this crystal is radioactive.", "Its two gaps alone don't show whether spin–orbit coupling has inverted the bands.", "In an intermetallic compound, boride, carbide or silicide of a transition metal, the gap in r²SCAN can be too wide as well as too narrow.", "With spin–orbit coupling a gap in r²SCAN is usually too narrow, unless the bands are inverted, so it needn't be nearer the real one than the gap without."], "caution": "Some of these results are doubtful; see the notes after them.", "structure": {"cell": {"a": 6.594}, "sites": [["Pa", "4a", 0, 0, 0], ["Ir", "4c", 0.25, 0.25, 0.25], ["Sn", "4b", 0.5, 0.5, 0.5]], "relaxed_in": "r²SCAN", "before_relaxation": {"source": "a calculated one from the Alexandria database", "space_group": "F-43m", "cell": {"a": 6.62}, "sites": [["Pa", "4a", 0, 0, 0], ["Ir", "4c", 0.25, 0.25, 0.25], ["Sn", "4b", 0.5, 0.5, 0.5]]}}, "values": {"formation_energy_eV_per_atom": -0.762, "energy_above_hull_meV_per_atom": 0, "cohesive_energy_eV_per_atom": 6.35, "band_gap_eV": 0.23, "gap_is_direct": false, "least_direct_gap_eV": 0.43, "density_g_per_cm3": 12.55, "volume_Å3_per_atom": 23.9, "magnetic_order": "none", "formation_energy_with_spin_orbit_eV_per_atom": -0.803, "band_gap_with_spin_orbit_eV": 0.07, "least_direct_gap_with_spin_orbit_eV": 0.37, "dimensions_of_bonding": 3, "is_polar": false, "nearest_neighbours_Å": {"Ir–Sn": 2.86, "Pa–Ir": 2.86}, "neighbours": {"Pa": "4 Ir at 2.86 Å and 6 Sn at 3.30 Å", "Ir": "4 Pa at 2.86 Å and 4 Sn at 2.86 Å", "Sn": "4 Ir at 2.86 Å and 6 Pa at 3.30 Å"}, "lowest_mixture_of_other_formulas": [{"formula": "Pa2Ir2Sn", "space_group": "P4/mbm", "share_of_atoms": 0.833, "formation_energy_eV_per_atom": -0.915, "structure_is_by_analogy": true}, {"formula": "Sn", "share_of_atoms": 0.167}], "energy_above_that_mixture_meV_per_atom": 0}, "notes_on_the_results": {"notes": ["With a gap as narrow as this crystal's, r²SCAN can put the wrong valley lowest, as it does in Ge.", "The formation energy is relative to tetragonal Pa, fcc Ir and grey Sn.", "Another structure of this formula, one built by analogy in space group P-62m, lies 21 meV per atom above the crystal.", "No lower state came from starting with parallel or opposed spins.", "The band gap is indirect, from W to Γ. The least direct gap lies at L."]}, "run_times": {"relaxation_and_ground_state": ["The learned potential PET-MAD, first guess at the structure, which DFT may not use (3 atoms): 9 s on 4 vCPUs (AMD EPYC).", "r²SCAN single point, 10 runs: from 4 s (3 atoms, 5×5×5 k-mesh, spin-polarised) to 24 s (12 atoms, 64 k-points, spin-polarised, light settings) on 4 vCPUs (AMD EPYC), summing to 86 s.", "r²SCAN relaxation (3 atoms, 6×6×6 k-mesh, 4 steps): 5 s on 4 vCPUs (AMD EPYC).", "r²SCAN single point with band energies, 2 runs (3 atoms, 7×7×7 k-mesh): 4 s (bands at 8 k-points) and 8 s (bands at 72 k-points) on 4 vCPUs (AMD EPYC).", "r²SCAN+SOC single point with band energies, 2 runs (3 atoms, 6×6×6 k-mesh): 8 s (bands at 9 k-points) and 8 s (with a search for the band edges over many further k-points) on 4 vCPUs (AMD EPYC).", "Together these used 8.5 vCPU-minutes."]}}